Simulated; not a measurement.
{"formula": "Zr2Nb2Pt", "space_group": "I4/mmm", "property": "orbital make-up of the electronic states", "method": {"name": "r²SCAN, with Löwdin's projections of the states", "program": "our DFT code", "known_error": "In our tests on 61 crystals, our DFT code and VASP agreed within 0.05 eV on a centre and 1 point on a share nine times in ten, but another choice of orbitals often changes a share by 10 to 60% of itself, and typically moves a centre by 0.1 eV, or by 0.3 for an early metal's d and 0.7 for a metal's p."}, "notes": ["Our DFT code projects the states on free atoms' orbitals, made orthogonal by Löwdin's method, and our own script averages over energy, so counts and shares are approximate.", "A shell's centre is the mean energy of the middle 80% of its filled states, over all its element's atoms, and its marks are the means around their 10% and 90% points. Its count includes its share of the bonds, so a formally empty shell has one too.", "Energies are from the Fermi level, and states are counted down to −12 eV, or −17 for Zr 4d and Nb 4d. A shell may have gaps between its marks, so its centre is a mean and needn't be a level. Weight in a distant band can pull a mark far out, and the centre too.", "Densities of states are of both spins, and are converged to about 5%, except beside narrow peaks and in dips. Those at the Fermi level are averaged over about 0.1 eV, so beside a steep edge they take in its tail.", "The rest of the states lies in shells that aren't named, such as most elements' outer s, or in no orbital, as between the atoms. Most metals' empty p shells aren't projected on, so their neighbours' counts and shares take in part of that weight.", "These states are calculated without spin–orbit coupling, which would split Pt 5d."], "structure": {"cell": {"a": 3.382, "c": 16.636}, "sites": [["Zr", "4e", 0, 0, 0.4018], ["Nb", "4e", 0, 0, 0.2052], ["Pt", "2a", 0, 0, 0]], "relaxed_in": "r²SCAN", "starting_structure": "a calculated one, made by putting other elements into a structure from the Materials Project or the Crystallography Open Database and relaxing it with the learned potential PET-OMat"}, "values": {"filled_shells": {"Zr 4d": {"electrons_per_atom": 3.0, "centre_eV": -2.08, "lower_mark_eV": -4.7, "upper_mark_eV": -0.3}, "Nb 4d": {"electrons_per_atom": 4.3, "centre_eV": -1.52, "lower_mark_eV": -3.0, "upper_mark_eV": -0.4}, "Pt 5d": {"electrons_per_atom": 8.9, "centre_eV": -3.97, "lower_mark_eV": -4.9, "upper_mark_eV": -2.1}}, "states_at_the_fermi_level_per_eV_per_atom": 0.89, "mean_states_per_eV_per_atom_in_ranges_from_the_fermi_level": {"−1.5 to 0 eV": 1.16, "−0.3 to 0 eV": 1.04, "0 to 0.3 eV": 0.73, "0 to 1.5 eV": 0.79}, "shares_at_the_fermi_level_percent": {"Nb 4d": 44, "Zr 4d": 36, "Pt 5d": 4, "the rest": 16}, "states_at_the_fermi_level_per_eV_per_atom_of_its_element": {"Zr 4d": 0.81, "Nb 4d": 0.97, "Pt 5d": 0.18}}, "ground_state": {"method": "r²SCAN", "program": "our DFT code", "energy_above_hull_meV_per_atom": 12, "magnetic_order": "none"}, "notes_on_the_results": {"notes": ["Within 1.5 eV of the Fermi level the density of states, per eV and atom and averaged over about 0.1 eV, is highest (1.68) at −1.05 eV. It stays above half of that from −1.83 to −0.38 eV, which reaches beyond those 1.5 eV. Within 1.5 eV of the Fermi level it is lowest (0.57) at +0.55 eV."]}, "run_times": {"this_property": ["Our DFT code, r²SCAN single point with density of states (5 atoms, 11×11×11 k-mesh, 20×20×20 k-mesh for the density of states): 17 s on 16 vCPUs (AMD EPYC)."]}}